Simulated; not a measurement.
{"formula": "IrAlSi", "space_group": "Amm2", "property": "plasma frequency and Fermi velocity", "method": {"name": "r²SCAN", "program": "The DFT code and BoltzTraP2 26.3.1", "known_error": "In our tests on 28 metals, its plasma frequencies missed the measured ones by 13% in the median and were mostly too high, most of all in the magnets Fe and FeSn, at 1.7 and 2.6 times the measured."}, "notes": ["BoltzTraP2 interpolated the bands from 1793 irreducible k-points. The sums over the Fermi surface are at 300 K, without spin–orbit coupling. The plasma frequency is Drude's, unscreened. All electrons are taken to have one mean free path λ, which isn't calculated. Correlations that make electrons heavier are left out."], "values": {"plasma_frequency_eV": 4.62, "rms_fermi_velocity_1e5_m_per_s": 6.77, "resistivity_times_mean_free_path_1e-16_ohm_m2": 16.4, "lowest_plasma_frequency_eV": 3.34, "highest_plasma_frequency_eV": 5.46, "resistivity_times_mean_free_path_along_best_axis_1e-16_ohm_m2": 10.8, "resistivity_times_mean_free_path_along_worst_axis_1e-16_ohm_m2": 27.8}, "structure": {"cell": {"a": 3.504, "b": 10.782, "c": 6.904}, "sites": [["Ir", "2a", 0, 0, 0], ["Ir", "4e", 0.5, 0.1485, 0.4969], ["Al", "2a", 0, 0, 0.3626], ["Al", "4d", 0, 0.1997, 0.8107], ["Si", "2b", 0.5, 0, 0.7563], ["Si", "4e", 0.5, 0.1431, 0.1303]], "relaxed_in": "r²SCAN", "starting_structure": "a calculated one from the Alexandria database"}, "ground_state": {"method": "r²SCAN", "program": "dft", "energy_above_hull_meV_per_atom": 79, "magnetic_order": "none"}, "notes_on_the_results": {"notes": ["The plasma frequency is 5.46 eV along a, 4.78 along c and 3.34 along b, with a root mean square of 4.62. On their own k-mesh, these sums have 0.26 states per eV and atom at the Fermi level.", "The resistivity times λ is 10.8 × 10⁻¹⁶ Ω m² along a, 18.4 along c and 27.8 along b, with a harmonic mean of 16.4.", "The remaining notes are on the crystal's structure and ground state.", "Another structure of this formula, one built by analogy with a form of UIrSi, in space group Pmn2_1, lies 69 meV per atom below the crystal."]}, "run_times": {"this_property": ["r²SCAN single point with band energies (9 atoms, 360 k-points, bands at 100 k-points): 13 s on 4 vCPUs (AMD EPYC).", "r²SCAN single point with band energies, 6 runs (9 atoms, 360 k-points): from 6 s (bands at 266 k-points) to 28 s (bands at 320 k-points) on 16 vCPUs, summing to 93 s.", "BoltzTraP2, band interpolation and Boltzmann transport, 4 runs (9 atoms, 4 bands): from 8 s (100 irreducible k-points) to 23 s (1,793 irreducible k-points) on 4 vCPUs (AMD EPYC), summing to 50 s.", "Together these used 29 vCPU-minutes."]}}